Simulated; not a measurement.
{"formula": "KTl2PaS4", "space_group": "P2/m", "property": "refractive index and optical absorption", "method": {"name": "r²SCAN with spin–orbit coupling, by independent particles, with the shift that would give HSE06's gap without the coupling, and without excitons, local fields or phonons", "program": "dft", "known_error": "In our tests it missed 15 measured gaps of compounds of Tl, Pb or Bi by 0.4 eV on average, mostly too low, and eight refractive indices were 4% too high."}, "notes": ["Each transition is smeared by 0.1 eV, which limits how well an onset is placed.", "r²SCAN misplaces the f levels of Pa, so the transitions from or to them are unreliable.", "The remaining notes are on the crystal's structure and ground state.", "Few compounds of Pa have been made, so a missing competing phase is likelier than usual.", "Without spin–orbit coupling, a narrow gap in r²SCAN+rVV10 of a compound of Sb, Te, Hg or Tl can be too wide as well as too narrow.", "With spin–orbit coupling a gap in r²SCAN+rVV10 is usually too narrow, so it needn't be nearer the real one than the gap without."], "caution": "Some of these results are doubtful; see the notes after them.", "structure": {"cell": {"a": 7.438, "b": 4.139, "c": 7.671, "beta": 107.99}, "sites": [["K", "1a", 0, 0, 0], ["Tl", "1f", 0, 0.5, 0.5], ["Tl", "1g", 0.5, 0, 0.5], ["Pa", "1e", 0.5, 0.5, 0], ["S", "2m", 0.2967, 0, 0.7975], ["S", "2n", 0.2916, 0.5, 0.208]], "relaxed_in": "r²SCAN+rVV10", "starting_structure": "a calculated one from the Alexandria database"}, "values": {"refractive_index_at_long_wavelengths": 2.55, "electronic_permittivity": 6.49, "refractive_index_at_589_nm": 2.84, "refractive_index_at_589_nm_by_polarisation": {"nearly perpendicular to the bc plane": 2.6, "along b": 2.79, "at 7° from c": 3.1}, "birefringence_at_long_wavelengths": 0.306, "birefringence_at_589_nm": 0.499, "abbe_number": null, "onset_of_direct_absorption_at_1_per_μm_eV": 2.19, "onset_above_band_gap_eV": 0.81, "onset_of_direct_absorption_at_10_per_μm_eV": 2.95, "direct_absorption_at_589_nm_per_μm": 0.58, "efficiency_of_an_ideal_solar_cell_0.5_μm_thick_by_direct_absorption_percent": 11.8}, "ground_state": {"method": "r²SCAN+rVV10", "program": "dft", "energy_above_hull_meV_per_atom": 14, "magnetic_order": "none"}, "notes_on_the_results": {"notes": ["Every transition is moved up by 0.70 eV, which without the coupling would make the least direct gap 2.04 eV, as in HSE06. The coupling narrows r²SCAN's least direct gap by 0.22 eV, to 1.11 eV, which the shift makes 1.82 eV. It narrows r²SCAN's band gap by 0.24 eV, and the same change turns the 1.62 eV in HSE06 into 1.38 eV.", "Direct absorption that is under 1 per μm, but can still matter in a thick piece, begins at the least direct gap of 1.82 eV. The absorption at 589 nm is rough: near that height above the edge, a sum on this k-mesh without the coupling is up to 50% off the converged absorption. The absorption that is given below without the coupling is the converged one.", "Some polarisation reaches 1 per μm at 2.10 eV, and at 2.65 eV all of them do, a spread of 0.54 eV. The first polarisation lies along c and the last perpendicular to the bc plane, 90° apart.", "Up to 9 eV, the mean ε₂, smoothed by 0.1 eV, has a peak of 9.8 at 4.8 eV.", "Light of 589 nm lies above the direct gap, so the index there is the real part of a complex one, which we haven't tested and which can change fast with the wavelength. The mean index rises by 0.2067 from 656 to 486 nm, for an Abbe number of 8.9, which doesn't count, since the crystal absorbs at or near those wavelengths.", "Sunlight (AM1.5G) offers 33.8 mA/cm² above the band gap of 1.38 eV, of which a film 500 nm thick on a mirror, with no reflection at its front, absorbs 12.2 by direct transitions. With only the radiative loss of a perfect absorber with that gap, a film's efficiency would be 11.8%. With so indirect a gap a real film also absorbs with a phonon's help, as silicon does, and could be far more efficient.", "Without the coupling, by the same functional and shift, absorption would reach 1 per μm at 2.41 eV, which is 0.79 eV above its band gap of 1.62 eV; the spread between polarisations would be 0.45 eV; at 589 nm the absorption would be 0.04 per μm and the index 2.76; a film's efficiency would be 9.8%."]}, "run_times": {"this_property": ["r²SCAN single point, 2 runs (8 atoms): 6 s (48 k-points) and 13 s (168 k-points) on 4 vCPUs (AMD EPYC).", "r²SCAN single point with band energies, 2 runs (8 atoms, 48 k-points): 8 s (bands at 38 k-points) and 11 s (bands at 110 k-points) on 4 vCPUs (AMD EPYC).", "HSE06 single point with band energies (8 atoms, 72 k-points, bands at 5 k-points): 65 s on 16 vCPUs (AMD EPYC).", "r²SCAN+SOC single point with band energies (8 atoms, 48 k-points, with a search for the band edges over many further k-points): 10 s on 16 vCPUs (Intel Xeon).", "r²SCAN+SOC single point with independent-particle optics (8 atoms, 252 k-points, 2,016-point k-mesh for the optics, 106 empty bands): 41 min on 16 vCPUs (Intel Xeon).", "r²SCAN single point with independent-particle optics (8 atoms, 252 k-points, 2,016-point k-mesh for the optics, 89 bands): 53 s on 16 vCPUs (Intel Xeon).", "r²SCAN single point with independent-particle optics (8 atoms, 80 k-points, 89 bands, k·p interpolation between the k-points): 32 s on 4 vCPUs (AMD EPYC).", "Together these used 11 vCPU-hours."]}}